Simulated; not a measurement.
{"formula": "LaGaSn", "space_group": "P3m1", "property": "plasma frequency and Fermi velocity", "method": {"name": "r²SCAN", "program": "The DFT code and BoltzTraP2 26.3.1", "known_error": "In our tests on 28 metals, its plasma frequencies missed the measured ones by 13% in the median and were mostly too high, most of all in the magnets Fe and FeSn, at 1.7 and 2.6 times the measured."}, "notes": ["BoltzTraP2 interpolated the bands from 15806 irreducible k-points. The sums over the Fermi surface are at 300 K, without spin–orbit coupling. The plasma frequency is Drude's, unscreened. All electrons are taken to have one mean free path λ, which isn't calculated. Correlations that make electrons heavier are left out."], "caution": "Some of these results are doubtful; see the notes after them.", "values": {"plasma_frequency_eV": 1.04, "rms_fermi_velocity_1e5_m_per_s": 5.65, "resistivity_times_mean_free_path_1e-16_ohm_m2": 270, "lowest_plasma_frequency_eV": 0.85, "highest_plasma_frequency_eV": 1.12, "resistivity_times_mean_free_path_along_best_axis_1e-16_ohm_m2": 237, "resistivity_times_mean_free_path_along_worst_axis_1e-16_ohm_m2": 374}, "structure": {"cell": {"a": 4.462, "c": 4.718}, "sites": [["La", "1a", 0, 0, 0], ["Ga", "1b", "1/3", "2/3", 0.362], ["Sn", "1c", "2/3", "1/3", 0.551]], "relaxed_in": "r²SCAN", "starting_structure": "a calculated one from the Alexandria database"}, "ground_state": {"method": "r²SCAN", "program": "dft", "energy_above_hull_meV_per_atom": 0, "magnetic_order": "none"}, "notes_on_the_results": {"notes": ["The plasma frequency is 1.12 eV in the ab plane and 0.85 along c, with a root mean square of 1.04. On their own k-mesh, these sums have 0.035 states per eV and atom at the Fermi level.", "The resistivity times λ is 237 × 10⁻¹⁶ Ω m² in the ab plane and 374 along c, with a harmonic mean of 270.", "In this method it has few carriers, whose number rests on a slight overlap of the bands, so these figures are only rough."]}, "run_times": {"this_property": ["r²SCAN single point with band energies, 8 runs (3 atoms, 675 k-points): from 13 s (bands at 120 k-points) to 35 s (bands at 809 k-points) on 4 vCPUs (AMD EPYC), summing to 2.8 min.", "r²SCAN single point with band energies, 7 runs (3 atoms, 675 k-points): from 21 s (bands at 2,185 k-points) to 34 s (bands at 3,952 k-points) on 16 vCPUs (AMD EPYC), summing to 3.0 min.", "BoltzTraP2, band interpolation and Boltzmann transport, 4 runs (3 atoms, 3 bands): from 5 s (120 irreducible k-points) to 34 s (2,185 irreducible k-points) on 4 vCPUs (AMD EPYC), summing to 53 s.", "BoltzTraP2, band interpolation and Boltzmann transport, 2 runs (3 atoms, 3 bands): 2.1 min (5,541 irreducible k-points) and 20 min (15,806 irreducible k-points) on 32 vCPUs (AMD EPYC).", "Together these used 13 vCPU-hours."]}}